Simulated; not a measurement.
{"fragment": "dmbd", "formula": "C6H10", "abbreviations": {"dmbd": "2,3-dimethylbutadiene, C6H10"}, "face": "Ru(10-15)", "about": "Part of a network of reactions for the thermal atomic layer deposition of Ru on itself. The slab was cut from the crystal at rev-vdW-DF2's lattice (a = 2.711, c = 4.276 Å), and is 7.2 Å thick, with its lowest 50% of atoms held. It has narrow (0001) terraces, between steps of both close-packed sorts. In rev-vdW-DF2's tests of this slab with Cl, CO and an adatom, a finer k-mesh than the energies' moved an energy of adsorption by up to 0.01 eV (0.6%), a wider cell (where the site was the same) by 0.01 eV (0.6%), and more held layers by 0.13 eV (7.0%), where the percentages are of those energies' mean size.", "method": "Plane-wave PAW DFT. rev-vdW-DF2 made the structures and vibrations, from starts that learned potentials proposed, and r²SCAN+rVV10, optB88-vdW and RPBE are single points on those structures. optB88-vdW is close kin to rev-vdW-DF2, so their agreement shows little, and RPBE has no dispersion, so it binds large fragments too weakly. A star marks what is adsorbed. Each fragment is alone in its cell on a clean face, where a film that grows is crowded and rough. Energies are electronic, with no zero-point energy unless they say so. The slab is Ru80, with its lowest 40 atoms held, in a cell of 1.35 nm² by 25 Å, with a dipole correction. Its k-mesh is 2×2 shifted for structures and 3×3 for energies, which are extrapolated from a Gaussian smearing of 0.2 eV. Each energy had a search for lower electronic states. rev-vdW-DF2's also tested for a magnet, and the other methods have spin only where it found one. Free molecules and solids were relaxed in rev-vdW-DF2 too, in cells and meshes of their own, and each method has one cutoff for them and the slab. Atoms count as bonded within 1.22 times the sum of their covalent radii plus 0.1 Å, and hollows of different stacking aren't told apart. Wavenumbers are with the slab held still, so by the reduced mass the stretch of a bond to one of its atoms is too low, by up to about half where that atom is much the lighter.", "search": "The learned potential PET-MAD relaxed 112 starts, which were made by docking it at random sites. It then tried 96 changes to the lowest. Another learned potential relaxed 144 more starts. DFT relaxed 5 of the proposed structures.", "known_errors": ["Against 9 binding energies of H, O and small molecules on Ru, Rh and Ir, derived from measurements, the mean absolute error was 0.33 eV (29% of the mean size) in rev-vdW-DF2, 0.49 (43%) in r²SCAN+rVV10, 0.33 (29%) in optB88-vdW and 0.29 (25%) in RPBE. In rev-vdW-DF2, all of them were too strong. RPBE's error is mostly that of NH₃ and two alkanes, which it binds too weakly or not at all. In rev-vdW-DF2, 7 differences between them of over 0.2 eV (0.61 on average) were 25% off, and 100% had the right sign. So rev-vdW-DF2 missed our pass mark (0.2 eV and 25%, with differences under 50% off and 85% right in sign). Trends between faces are barely tested. No measured case had a halogen, a precursor or a large ligand, or was on Mo or a compound.", "A random 75 early fragments were searched again, about three times as hard and from another seed. In rev-vdW-DF2 that found a state over 0.1 eV lower (3% of a mean formation energy) in 6 of them, by at most 0.8 eV. The larger ones among them had had about 50 to 65 starts on PET-MAD, where later ones have 112."], "adsorption_energy_eV": {"reaction": "dmbd(g) → dmbd*", "rev-vdW-DF2": -3.17, "r²SCAN+rVV10": -3.59, "optB88-vdW": -3.1, "RPBE": -1.66, "range": "1.93 eV, 67% of their mean size (0.49 eV without RPBE)", "signs": "agree"}, "formation_energy_eV": {"reaction": "6 CH4(g) → dmbd* + 7 H2(g)", "rev-vdW-DF2": 2.64, "r²SCAN+rVV10": 2.93, "optB88-vdW": 2.65, "RPBE": 4.85, "range": "2.21 eV, 68% of their mean size (0.29 eV without RPBE)", "signs": "agree"}, "desorption": {"about": "Whole, by detailed balance with an ideal gas, assuming that every collision sticks with no barrier, on 15 sites a nm². It may react sooner. The adsorbate's atoms vibrate harmonically on a rigid slab, with imaginary modes and those under 50 cm⁻¹ raised to that, which understates the entropy of what is loosely bound.", "°C": [200, 300, 400], "rev-vdW-DF2_zero_point_change_on_adsorbing_eV": -0.03, "free_energy_of_adsorption_at_10_Pa_eV": {"rev-vdW-DF2": [-1.83, -1.55, -1.27], "r²SCAN+rVV10": [-2.25, -1.97, -1.69], "optB88-vdW": [-1.76, -1.48, -1.2], "RPBE": [-0.32, -0.04, 0.23]}, "log10_rate_constant_per_s": {"rev-vdW-DF2": [-15.5, -9.7, -5.6], "r²SCAN+rVV10": [-20.0, -13.4, -8.8], "optB88-vdW": [-14.8, -9.1, -5.1], "RPBE": [0.5, 3.5, 5.6], "range": [20.5, 16.9, 14.4], "range_without_RPBE": [5.2, 4.3, 3.7]}}, "in_rev-vdW-DF2": {"bonded": "C to 1 Ru (×3); C to 2 Ru", "bonds_to_the_slab_Å": {"C1–Ru(s)": [2.15], "C4–Ru(s)": [2.48], "C9–Ru(s)": [2.13], "C10–Ru(s)": [2.25, 2.42]}, "own_bonds_Å": {"C1–C4": 1.45, "C4–C5": 1.52, "C4–C9": 1.46, "C9–C10": 1.46, "C9–C13": 1.51}, "bader_charge_e": -0.37, "bader_charges_e": {"C1": -0.17, "C4": -0.09, "C5": 0.02, "C9": -0.09, "C10": -0.23, "C13": 0.03}, "work_function_eV": {"clean": 4.87, "with_it": 4.37}, "d_band_centre_of_the_bonded_atoms_when_clean_eV": -1.32, "largest_move_of_a_slab_atom_Å": 0.07, "wavenumbers_cm-1": "58 74 90 172 185 196 217 315 321 346 401 435 452 467 559 644 681 690 855 873 911 960 973 986 1001 1004 1149 1206 1276 1335 1352 1354 1381 1405 1414 1429 1436 1442 2835 2906 2907 2973 2982 2997 2999 3009 3063 3075", "poses_and_their_eV_above_it_on_the_structures_mesh": [["C to 1 Ru (×3); C to 2 Ru", 0.0], ["C to 1 Ru (×2); C to 2 Ru (×2)", 0.01], ["C to 1 Ru (×4)", 0.1], ["C to 1 Ru (×4)", 0.15], ["C to 2 Ru (×2); C to 1 Ru (×2)", 0.19]], "structure_Å": "C1 0.00 0.00 2.06; H2 1.02 0.20 2.39; H3 -0.73 0.71 2.47; C4 -0.45 -1.37 1.96; C5 -1.93 -1.61 2.19; H6 -2.09 -1.78 3.27; H7 -2.51 -0.72 1.89; H8 -2.34 -2.46 1.64; C9 0.49 -2.49 2.01; C10 -0.01 -3.84 1.77; H11 -1.06 -4.07 1.97; H12 0.68 -4.64 2.10; C13 1.90 -2.31 2.51; H14 2.52 -3.18 2.24; H15 1.90 -2.21 3.61; H16 2.39 -1.42 2.09; Ru(s) -0.07 0.10 -0.09; Ru(s) 0.20 -2.61 -0.10; Ru(s) 0.52 -5.28 -0.10"}, "run_times": ["a search for a fragment's poses with the learned potential PET-MAD (96 atoms): 775 s on 16 vCPUs (AMD EPYC).", "relaxations with a learned potential, and not DFT (96 atoms): 35 s on one shared H100.", "rev-vdW-DF2 relaxation of a slab, 6 runs (80 to 96 atoms): 45 to 491 s each on 16 vCPUs (AMD EPYC, Intel Xeon).", "rev-vdW-DF2 single point on a slab, with a search for lower electronic states, 4 runs (80 to 96 atoms): 31 to 705 s each on 16 vCPUs (AMD EPYC, Intel Xeon).", "r²SCAN+rVV10 single point on a slab, with a search for lower electronic states, 2 runs (80 to 96 atoms): 170 to 299 s each on 16 vCPUs (AMD EPYC).", "optB88-vdW single point on a slab, with a search for lower electronic states, 2 runs (80 to 96 atoms): 45 to 74 s each on 16 vCPUs (AMD EPYC).", "RPBE single point on a slab, with a search for lower electronic states, 2 runs (80 to 96 atoms): 39 to 61 s each on 16 vCPUs (AMD EPYC).", "rev-vdW-DF2 force constants of an adsorbate by finite differences in the DFT code, 3 runs (96 atoms): 659 to 1,833 s each on 16 vCPUs (AMD EPYC, Intel Xeon)."]}